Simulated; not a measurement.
{"formula": "PbFeGe3O7(OH)2·H2O", "space_group": "P2_1/m", "property": "band gap and magnetic moments under pressure", "method": {"name": "r²SCAN+U (U = 2.5 eV on Fe), from cells of slightly less and more volume with the shape and atoms relaxed, at 0 K", "program": "dft", "known_error": "In our tests of r²SCAN on nine mostly stiff crystals without moments, the gap's dE/d ln V was on average 1.0 eV from the measured one and its dE/dP 7 meV per GPa, though a soft crystal's error per GPa can be many times that, and those tests say nothing of a magnet's slopes."}, "notes": ["The slopes leave out spin–orbit coupling, which can change them.", "The remaining notes are on the crystal's structure and ground state.", "In our tests on oxides, the gap in r²SCAN with a U missed measured ones by 0.5 eV on average, and was about as often too wide as too narrow.", "With spin–orbit coupling a gap in r²SCAN+U is usually too narrow, so it needn't be nearer the real one than the gap without.", "r²SCAN+U can choose the wrong magnetic order, or give one to a crystal that really has none."], "caution": "The crystal's structure or ground state is in some doubt; see the notes after the results.", "structure": {"cell": {"a": 5.414, "b": 13.59, "c": 5.91, "beta": 111.95}, "sites": [["Pb", "2e", 0.3234, 0.25, 0.149], ["Fe", "2a", 0, 0, 0], ["Ge", "2d", 0.5, 0, 0.5], ["Ge", "4f", 0.0023, 0.629, 0.4639], ["O", "2e", 0.0735, 0.25, 0.4739], ["O", "2e", 0.6835, 0.25, 0.9559], ["O", "4f", 0.1387, 0.1129, 0.8514], ["O", "4f", 0.1596, 0.0616, 0.3749], ["O", "4f", 0.3468, 0.6111, 0.5999], ["O", "4f", 0.3965, 0.5565, 0.1893], ["H", "4f", 0.3457, 0.6906, 0.1447], ["H", "4f", 0.4552, 0.0601, 0.867]], "relaxed_in": "r²SCAN+U (U = 2.5 eV on Fe)", "starting_structure": "a calculated one from the Materials Project"}, "values": {"gap_slope_with_pressure_meV_per_GPa": 12.6, "gap_slope_with_log_volume_eV": -1.29, "least_direct_gap_slope_with_log_volume_eV": -1.32, "log_moment_slope_with_log_volume": 0.01, "hydrostatic_bulk_modulus_GPa": 102}, "ground_state": {"method": "r²SCAN+U", "program": "dft", "energy_above_hull_meV_per_atom": 0, "band_gap_eV": 2.69, "band_gap_with_spin_orbit_eV": 2.48, "magnetic_order": "antiferromagnetic"}, "notes_on_the_results": {"notes": ["With 2% less and more volume (steps of 0.02 in ln V), and the shape and atoms relaxed, in the same magnetic order, the pressure changes by +2.14 and −1.93 GPa, which is a bulk modulus of 102 GPa. Each 1% of volume changes a by 0.30%, b by 0.24% and c by 0.44%, and the angles too.", "The r²SCAN+U gap changes by +27 meV when squeezed and by −24 meV when stretched, so dE/d ln V is −1.29 eV and dE/dP is 12.6 meV per GPa.", "The least direct gap changes by +28 meV when squeezed and by −25 meV when stretched, so its dE/d ln V is −1.32 eV and its dE/dP is 13.0 meV per GPa.", "The integral of the spin density's size, which is 0.21 μB per atom, changes by −0.02% when squeezed and by +0.01% when stretched, so d ln m/d ln V is 0.01.", "The remaining notes are on the crystal's structure and ground state.", "The ground state's band edges weren't searched for again with spin–orbit coupling, so its gap with that may be too wide."]}, "run_times": {"this_property": ["r²SCAN+U relaxation in a fixed cell, 7 runs (76 atoms, 48 k-points, spin-polarised): from 2.0 min (2 steps) to 5.8 min (7 steps) on 16 vCPUs, summing to 26 min.", "r²SCAN+U single point with band energies, 3 runs (76 atoms, 48 k-points, bands at 33 k-points, spin-polarised): 1.7 to 2.0 min each on 16 vCPUs (Intel Xeon), summing to 5.4 min.", "Together these used 8.4 vCPU-hours."]}}